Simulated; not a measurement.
{"formula": "Zn4SiS6", "space_group": "Cc", "property": "refractive index and optical absorption", "method": {"name": "r²SCAN by independent particles, moved to HSE06's gap, without excitons, local fields, phonons or spin–orbit coupling", "program": "dft", "known_error": "In our tests on 54 crystals with direct gaps over 1.2 eV, it missed the refractive index measured below the gap by 3% on average, while Abbe numbers were about a quarter too high, and absorption near the edge was often only half the measured."}, "notes": ["The onsets share the error of HSE06's gap. In our tests on 150 semiconductors to which it gave 1 to 4 eV, HSE06 missed the measured gap by 0.3 eV on average, and was up to about 1 eV too narrow in ionic ones.", "The remaining notes are on the crystal's structure and ground state.", "The gap in r²SCAN is typically 20 to 30% too narrow, by our tests."], "values": {"refractive_index_at_long_wavelengths": 2.35, "electronic_permittivity": 5.5, "refractive_index_at_589_nm": 2.44, "refractive_index_at_589_nm_by_polarisation": {"along b": 2.44, "at 17° from c": 2.44, "at 37° from a": 2.45}, "birefringence_at_long_wavelengths": 0.014, "birefringence_at_589_nm": 0.016, "abbe_number": 18, "onset_of_direct_absorption_at_1_per_μm_eV": 3.18, "onset_above_band_gap_eV": 0.32, "onset_of_direct_absorption_at_10_per_μm_eV": 4.67, "direct_absorption_at_589_nm_per_μm": 0, "efficiency_of_an_ideal_solar_cell_0.5_μm_thick_by_direct_absorption_percent": 3.3}, "structure": {"cell": {"a": 11.678, "b": 6.756, "c": 11.667, "beta": 109.53}, "sites": [["Zn", "4a", 0, 0.0702, 0], ["Zn", "4a", 0.1411, 0.283, 0.3446], ["Zn", "4a", 0.3298, 0.3998, 0.6945], ["Zn", "4a", 0.3453, 0.1044, 0.0024], ["Si", "4a", 0.0763, 0.232, 0.7571], ["S", "4a", 0.1334, 0.487, 0.688], ["S", "4a", 0.1407, 0.0246, 0.1996], ["S", "4a", 0.1461, 0.252, 0.9468], ["S", "4a", 0.3281, 0.2462, 0.5088], ["S", "4a", 0.3863, 0.2581, 0.1949], ["S", "4a", 0.4537, 0.2734, 0.8856]], "relaxed_in": "r²SCAN", "starting_structure": "a guess, made by putting other elements into another crystal's structure, and relaxing or resizing it with learned potentials"}, "ground_state": {"method": "r²SCAN", "program": "dft", "energy_above_hull_meV_per_atom": 70, "magnetic_order": "none"}, "notes_on_the_results": {"notes": ["Every transition is moved up by 0.64 eV, which makes the least direct gap 2.86 eV, as in HSE06. That is also its band gap.", "The transition across r²SCAN's least direct gap, at Γ, is weak: its Kane energy 2|p|²/m is 0.42 eV, as a mean over polarisations. The first transition at that point whose mean Kane energy is 1 eV or more lies 0.25 eV higher.", "Direct absorption that is under 1 per μm, but can still matter in a thick piece, begins at the least direct gap of 2.86 eV.", "Some polarisation reaches 1 per μm at 3.15 eV, and at 3.25 eV all of them do, a spread of 0.11 eV. The first polarisation lies at 9° from c and the last at 7° from a, 73° apart.", "Up to 10 eV, the mean ε₂, smoothed by 0.1 eV, has a peak of 10 at 6.2 eV.", "Sunlight (AM1.5G) offers 2.7 mA/cm² above the band gap of 2.86 eV, of which a film 500 nm thick on a mirror, with no reflection at its front, absorbs 1.4. With only the radiative loss of a perfect absorber with that gap, a film's efficiency would be 3.3%."]}, "run_times": {"this_property": ["HSE06 single point with band energies (22 atoms, 24 k-points, bands at 2 k-points): 38 s on 16 vCPUs (AMD EPYC).", "r²SCAN single point with independent-particle optics (22 atoms, 48 k-points, 172 bands, k·p interpolation between the k-points): 1.8 min on 4 vCPUs (AMD EPYC).", "r²SCAN single point with independent-particle optics (22 atoms, 48 k-points, 1 k-point for the optics, 35 empty bands): 66 s on 4 vCPUs (AMD EPYC).", "Together these used 22 vCPU-minutes."]}}